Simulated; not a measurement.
{"formula": "YIrIn5", "space_group": "P4/mmm", "property": "surface energy and work function", "of": {"face": "(1 0 0)", "terminations": ["YIrIn2, with 3 In at 2.32 Å beneath it as cut", "3 In, with YIrIn2 at 2.32 Å beneath it as cut"]}, "method": {"name": "r²SCAN on a slab", "program": "dft", "known_error": "In our r²SCAN tests, work functions were 0.2 eV too low on average and up to 0.7 (37 faces of 16 crystals), and five elements' mean surface energies within 21% of measurement; compounds' are untested."}, "notes": ["The surface stress is rough: in our test on one face of a metal, it went from 0.8 to 1.9 N/m with the mesh and the thickness.", "The cut breaks 17.4 In–In (3.23 to 3.28 Å), 11.6 Y–In (3.23 to 3.28 Å) and 5.8 Ir–In (2.75 Å) bonds per nm², for the two new faces together.", "The slab's two sides differ, so its energy and stress are their means, and any pair of numbers is in the order of the terminations.", "The slab is bare and stoichiometric. A learned potential (PET-OMat) chose its cut and starting positions, from which r²SCAN relaxed it, with its middle held. A reconstruction may have been missed, and no other thickness was tried.", "The values leave out spin–orbit coupling."], "structure": {"cell": {"a": 4.644, "c": 7.444}, "sites": [["Y", "1a", 0, 0, 0], ["Ir", "1b", 0, 0, 0.5], ["In", "1c", 0.5, 0.5, 0], ["In", "4i", 0, 0.5, 0.3012]], "relaxed_in": "r²SCAN", "starting_structure": "a calculated one from the Open Quantum Materials Database", "slab": {"atoms": 21, "thickness_A": 13.9, "surface_cell": {"a": 4.64, "b": 7.44, "gamma": 90.0}}}, "values": {"mean_surface_energy_J_per_m2": 0.96, "work_function_eV": [4.11, 4.45], "mean_tensile_surface_stress_averaged_over_directions_N_per_m": 2.0, "outer_atoms_move_out_from_slab_middle_A": [{"Y": -0.09, "Ir": -0.11, "In": 0.25}, {"In": 0.11}]}, "ground_state": {"method": "r²SCAN", "program": "dft", "energy_above_hull_meV_per_atom": 0, "magnetic_order": "none"}, "notes_on_the_results": {"notes": ["Another cut of this face gives 0.98 J/m²."]}, "run_times": {"this_property": ["The learned potential PET-OMat, first guess at the structure, which DFT may not use (7 atoms): 7 s on 4 vCPUs (Intel Xeon).", "The learned potential PET-OMat, screening and relaxations of candidate slabs, 3 runs (at most 112 atoms): from 47 s (1 face) to 4.2 min (13 faces) on 16 vCPUs (AMD EPYC), summing to 5.8 min.", "r²SCAN relaxation in a fixed cell, 5 runs (cell with vacuum): from 21 s (14 atoms, 64 k-points, 4 steps) to 2.0 min (42 atoms, 24 k-points, 6 steps) on 16 vCPUs (Intel Xeon), summing to 5.4 min.", "r²SCAN single point, 6 runs: from 13 s (14 atoms, 9×9×9 k-mesh) to 94 s (35 atoms, 54 k-points, cell with vacuum) on 16 vCPUs (Intel Xeon), summing to 6.0 min.", "r²SCAN single point, 4 runs: from 27 s (7 atoms, 1,296 k-points) to 77 s (7 atoms, 1,458 k-points) on 4 vCPUs (Intel Xeon), summing to 3.8 min.", "Together these used 4.9 vCPU-hours.", "These runs were for 5 cuts of its faces together."]}}